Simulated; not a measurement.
{"formula": "InSbS", "space_group": "C2/m", "property": "vacancy", "of": {"defect": "Sb vacancy", "charge": 0}, "method": {"name": "r²SCAN+rVV10 supercell, relaxed in a fixed cell", "program": "dft", "known_error": "In 25 pure metals the vacancy's energy was 0.3 eV from the measured one on average and up to 1.1 eV off, and five vacancies other than O's in compounds with a gap were 0.2 to 1.1 eV too low; no alloy or metallic compound was checked, and of magnetic compounds only two oxides, whose O vacancies were 0.3 and 0.9 eV too high."}, "notes": ["It is in a supercell of 60 atoms that repeats every 12.2 Å.", "Only the neutral defect was calculated, though in a crystal with a gap a charged one may cost less.", "The values leave out spin–orbit coupling.", "The remaining notes are on the crystal's structure and ground state.", "Without spin–orbit coupling, a narrow gap in r²SCAN+rVV10 of a compound of Sb, Te, Hg or Tl can be too wide as well as too narrow."], "caution": "Some of these results are doubtful; see the notes after them.", "structure": {"cell": {"a": 12.235, "b": 3.984, "c": 7.87, "beta": 112.81}, "sites": [["In", "4i", 0.176, 0, 0.1063], ["Sb", "4i", 0.1584, 0, 0.448], ["S", "4i", 0.3891, 0, 0.1122]], "relaxed_in": "r²SCAN+rVV10", "starting_structure": "a calculated one from the Alexandria database"}, "values": {"formation_energy_with_its_atom_put_in_its_element_eV": 1.52, "the_same_with_no_atom_moved_eV": 2.3, "element_as": "rhombohedral Sb (space group R-3m)", "change_of_net_moment_muB": 1.0}, "ground_state": {"method": "r²SCAN+rVV10", "program": "dft", "energy_above_hull_meV_per_atom": 57, "magnetic_order": "none"}, "notes_on_the_results": {"notes": ["The energy with no atom moved is rough, since it adds the gain by relaxing as found on the relaxation's coarser k-points.", "Relaxing moves the nearest atoms: 1 In by 0.49 Å inwards; 2 Sb by 0.01 Å inwards. The distances that shorten by 0.4 Å or more, to under 3.6 Å, are 2 In–Sb from 3.86 to 3.05 Å and 1 S–S from 3.98 to 3.54 Å.", "The crystal's gap in r²SCAN+rVV10 is 1.13 eV, and the vacancy leaves 1.0 empty states in it, about 0.6 eV above the valence band. Its filled levels lie in the valence band or near it, so any electrons that it frees lie that low, which doesn't rule out a deep donor.", "The final run's finer k-points raised the vacancy's energy by 0.11 eV, which is included. A learned potential (PET-OMat) gave DFT its first guess, and found no other low minimum by pushing the atoms around this vacancy. Also relaxed: the same site from the undistorted crystal, 0.36 eV higher (its largest move is Sb's 0.44 Å and its shortest new contact is Sb–Sb at 3.11 Å).", "The crystal lies above a mixture that has elemental Sb, so Sb's chemical potential in it may be above the element's, which would raise the energy by as much.", "The remaining notes are on the crystal's structure and ground state.", "The crystal lies 57 meV per atom above another structure of this formula, one from our own calculations in space group Pnma."]}, "run_times": {"this_property": ["The learned potential PET-OMat, relaxations of a supercell with a vacancy (59 atoms, 1 defect position): 46 s on 16 vCPUs (AMD EPYC).", "r²SCAN+rVV10 relaxation in a fixed cell, 5 runs (4 k-points): from 28 s (60 atoms, 6 steps) to 56 s (59 atoms, spin-polarised, 5 steps) on 16 vCPUs (AMD EPYC), summing to 3.4 min.", "r²SCAN+rVV10 single point, 6 runs (59 atoms, spin-polarised): from 26 s (4 k-points) to 65 s (12 k-points) on 16 vCPUs (AMD EPYC), summing to 3.4 min.", "r²SCAN+rVV10 single point, 2 runs (6 atoms): 7 s (40 k-points) and 11 s (120 k-points) on 4 vCPUs.", "Together these used 2.0 vCPU-hours.", "Its runs, timed or not, include those on the perfect crystal, but not any shared ones behind its element's energy."]}}